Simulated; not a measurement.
{"formula": "Rb2Ge3Br8", "space_group": "C2/m", "property": "relaxed structure and formation energy", "method": {"name": "r²SCAN+rVV10", "program": "dft"}, "notes": ["A learned potential took the relaxation's first steps, and DFT finished it. No distortion of lower symmetry was looked for, except any that an order of spins or orbitals brings, so the crystal may be unstable against one.", "The hull is built from a list of measured and predicted phases of these elements, in the same method. Most of those were relaxed by a learned potential and then loosely by DFT, which in a few left the potential's cell as it was.", "A label such as Ge1 counts that element's sites, in the structure's order.", "The formation energy is relative to bcc Rb, diamond Ge and solid Br₂.", "Our list of phases has no other structure of this formula, so none was compared.", "The gap of a halide in r²SCAN+rVV10 is typically 25 to 35% too narrow, by our tests."], "values": {"formation_energy_eV_per_atom": -0.987, "energy_above_hull_meV_per_atom": 61, "cohesive_energy_eV_per_atom": 2.96, "band_gap_eV": 2.89, "gap_is_direct": false, "least_direct_gap_eV": 2.99, "density_g_per_cm3": 3.77, "volume_Å3_per_atom": 34.85, "magnetic_order": "none", "dimensions_of_bonding": 3, "is_polar": false, "nearest_neighbours_Å": {"Ge–Br": 2.69, "Rb–Br": 3.36}, "neighbours": {"Rb": "6 Br (3 at 3.36, 1 at 3.38 and 2 at 3.40 Å) [RbBr₆ trigonal prism]", "Ge1": "6 Br (4 at 2.80 and 2 at 2.82 Å) [GeBr₆ octahedron]", "Ge2": "6 Br (2 at 2.69, 2 at 2.80 and 2 at 3.01 Å) [GeBr₆ octahedron, uneven bonds, angles 85 to 95°]", "Br1": "3 Ge (1 at 2.82 and 2 at 3.01 Å) and 1 Rb at 3.38 Å", "Br2": "2 Ge at 2.69 Å (93° apart) and 1 Rb at 3.36 Å", "Br3": "2 Ge at 2.80 Å (96° apart) and 2 Rb at 3.36 and 3.40 Å"}, "shortest_distances_of_other_pairs_Å": {"Ge–Ge": 3.92}, "lowest_mixture_of_other_formulas": [{"formula": "RbGe2Br5", "space_group": "Ima2", "share_of_atoms": 0.615, "formation_energy_eV_per_atom": -0.959, "structure_is_by_analogy": true}, {"formula": "RbGeBr3", "space_group": "P2_12_12_1", "share_of_atoms": 0.385, "formation_energy_eV_per_atom": -1.19, "structure_is_by_analogy": true}], "energy_above_that_mixture_meV_per_atom": 61}, "structure": {"cell": {"a": 16.264, "b": 8.059, "c": 7.222, "beta": 106.8}, "sites": [["Rb", "4i", 0.258, 0, 0.8214], ["Ge", "2a", 0, 0, 0], ["Ge", "4h", 0, 0.257, 0.5], ["Br", "4i", 0.1099, 0, 0.3823], ["Br", "4i", 0.3962, 0, 0.555], ["Br", "8j", 0.0982, 0.2445, 0.8881]], "relaxed_in": "r²SCAN+rVV10", "before_relaxation": {"source": "a calculated one from the Alexandria database", "space_group": "C2/m", "cell": {"a": 16.598, "b": 8.4, "c": 7.341, "beta": 107.52}, "sites": [["Rb", "4i", 0.2624, 0, 0.8262], ["Ge", "2a", 0, 0, 0], ["Ge", "4h", 0, 0.2588, 0.5], ["Br", "4i", 0.1029, 0, 0.39], ["Br", "4i", 0.3955, 0, 0.5451], ["Br", "8j", 0.0988, 0.2343, 0.8891]]}}, "notes_on_the_results": {"notes": ["Through its 6 Br, each Ge shares edges with 4 Ge. That count leaves out Rb.", "The RbGeBr₃ in the mixture lies 4 meV per atom below a measured form, which is in space group Pna2_1 (COD 1541040).", "No moments survive from a start with parallel spins.", "The band gap is indirect, from a point near k = (0.01, 0.53, 0.01) to the zone-boundary point k = (1, 0, 0). The least direct gap lies at the zone-boundary point k = (1, 0, 0). Here k is in the reciprocal axes of the conventional cell."], "on_the_method": {"known_error": "On compounds with a large volume per atom in our tests, it missed measured formation enthalpies by 0.06 eV per atom and volumes by 1.7% on average. Its competing phases and elements may have used any of our builds. Put on one zero, their energies agreed within 0.13 meV per atom in nine of ten, but about one magnetic run in fifty ended in another state."}}, "run_times": {"relaxation_and_ground_state": ["The learned potential PET-MAD, first guess at the structure, which DFT may not use (13 atoms): 10 s on 4 vCPUs (AMD EPYC).", "r²SCAN+rVV10 single point (13 atoms, 24 k-points, spin-polarised): 12 s on 4 vCPUs (Intel Xeon).", "r²SCAN+rVV10 single point (13 atoms, 84 k-points): 6 s on 16 vCPUs (AMD EPYC).", "r²SCAN+rVV10 relaxation (13 atoms, 24 k-points, 7 steps): 16 s on 16 vCPUs (Intel Xeon).", "r²SCAN+rVV10 single point with band energies, 2 runs (13 atoms, 24 k-points): 11 s (bands at 66 k-points) and 15 s (bands at 57 k-points) on 16 vCPUs (Intel Xeon).", "r²SCAN+rVV10 single point with band energies (13 atoms, 24 k-points, bands at 15 k-points): 9 s on 4 vCPUs (AMD EPYC).", "Together these used 15 vCPU-minutes."]}}